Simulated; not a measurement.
{"formula": "BaAlF5", "space_group": "P2_1", "property": "dielectric response", "method": {"name": "r²SCAN perturbation theory, at 0 K", "program": "dft", "known_error": "In our tests against measurements, in r²SCAN, electronic permittivities of main-group and closed-shell compounds were typically 4% too high (65 crystals), and static ones under 20 were 4% off (85, mostly measured at room temperature)."}, "notes": ["The indices and the reflectance, at normal incidence, hold well below the gap and above the vibrations, and the polarisability is by Clausius and Mossotti's relation. A single permittivity is a mean over directions, and the single index and the reflectance follow from the mean electronic permittivity. The principal indices are listed lowest first, and the birefringence is their spread.", "Tensors have x along a and y in the plane of a and b, and a Born tensor is that of the atom at its site's listed position, with a row for each direction of the field. An element's sites are numbered in the structure's order.", "The listed frequencies are harmonic, at Γ and transverse, with each degenerate set given once. Stability away from Γ wasn't calculated.", "The static permittivity is for a cell that keeps its shape, so it leaves out any part from a piezoelectric strain.", "The remaining notes are on the crystal's structure and ground state.", "A real form can lie above another if it is made at high pressure or temperature. DFT can also misrank two forms, as r²SCAN puts rutile above anatase, and hcp Co above bcc.", "The gap of a halide in r²SCAN is typically 25 to 35% too narrow, by our tests."], "values": {"static_permittivity": 10.6, "electronic_permittivity": 2.21, "ionic_permittivity": 8.42, "refractive_index": 1.49, "principal_refractive_indices": [1.483, 1.488, 1.492], "birefringence": 0.009, "reflectance_below_the_gap": 0.038, "electronic_polarisability_Å3_per_formula_unit": 6.45, "static_permittivity_tensor": [[11.0, 0, 0.5], [0, 10.1, 0], [0.5, 0, 10.7]], "electronic_permittivity_tensor": [[2.22, 0, 0.01], [0, 2.2, 0], [0.01, 0, 2.22]], "born_charges_e": [{"site": "Ba1", "mean": 2.65, "tensor": [[2.69, 0.03, 0.07], [0.04, 2.54, 0.06], [0.08, 0.05, 2.74]]}, {"site": "Ba2", "mean": 2.65, "tensor": [[2.73, 0.01, -0.03], [0, 2.6, 0], [-0.04, 0.02, 2.62]]}, {"site": "Al1", "mean": 2.86, "tensor": [[2.88, -0.01, 0.02], [-0.02, 2.84, 0.04], [0.01, 0, 2.84]]}, {"site": "Al2", "mean": 2.86, "tensor": [[2.86, 0.03, -0.01], [0.03, 2.82, -0.01], [0, -0.08, 2.89]]}, {"site": "F1", "mean": -1.11, "tensor": [[-1.28, 0, 0], [0, -1.07, 0.16], [0, 0.18, -0.98]]}, {"site": "F2", "mean": -1.09, "tensor": [[-0.93, 0.07, 0.06], [0.08, -0.97, 0.18], [0.06, 0.18, -1.38]]}, {"site": "F3", "mean": -1.1, "tensor": [[-1.19, -0.14, 0.3], [-0.12, -0.98, 0.13], [0.27, 0.15, -1.12]]}, {"site": "F4", "mean": -1.12, "tensor": [[-1.05, 0.22, -0.09], [0.22, -1.08, -0.02], [-0.08, -0.01, -1.22]]}, {"site": "F5", "mean": -1.09, "tensor": [[-1.13, 0.22, 0.03], [0.2, -1.1, -0.01], [0, -0.01, -1.06]]}, {"site": "F6", "mean": -1.12, "tensor": [[-1.05, -0.1, -0.08], [-0.08, -1.1, 0.02], [-0.08, 0.02, -1.21]]}, {"site": "F7", "mean": -1.1, "tensor": [[-1.13, -0.1, 0.13], [-0.08, -1.06, 0.02], [0.14, 0.01, -1.12]]}, {"site": "F8", "mean": -1.1, "tensor": [[-1.2, -0.2, -0.28], [-0.2, -0.89, -0.05], [-0.25, -0.05, -1.19]]}, {"site": "F9", "mean": -1.09, "tensor": [[-0.91, -0.01, -0.1], [-0.02, -1.39, 0.17], [-0.11, 0.18, -0.98]]}, {"site": "F10", "mean": -1.09, "tensor": [[-1.29, -0.02, 0], [-0.02, -1.17, -0.02], [0.01, 0.01, -0.81]]}], "infrared_active_frequencies_cm-1": [42, 52, 56, 60, 64, 71, 74, 76, 83, 87, 87, 95, 104, 104, 108, 110, 113, 124, 124, 134, 141, 147, 150, 155, 163, 178, 178, 205, 209, 214, 216, 223, 226, 231, 235, 245, 254, 255, 260, 272, 275, 290, 297, 325, 330, 342, 344, 348, 350, 352, 363, 364, 373, 385, 385, 395, 395, 409, 415, 422, 422, 445, 446, 451, 454, 504, 519, 554, 554, 580, 580, 583, 590, 597, 598, 625, 644, 652, 671, 677, 731], "permittivity_that_each_adds": [0.12, 1.17, 0.15, 0.32, 0.43, 0.01, 0.3, 0.21, 0.02, 0.03, 0.89, 0.37, 0.64, 0.15, 0.12, 0.05, 0.5, 0.27, 0.11, 0.38, 0.21, 0.15, 0.12, 0.09, 0.25, 0.0, 0.11, 0.01, 0.01, 0.0, 0.02, 0.0, 0.01, 0.0, 0.01, 0.0, 0.0, 0.0, 0.01, 0.0, 0.01, 0.02, 0.0, 0.0, 0.25, 0.03, 0.04, 0.01, 0.01, 0.08, 0.0, 0.0, 0.0, 0.03, 0.04, 0.02, 0.0, 0.02, 0.02, 0.01, 0.01, 0.0, 0.03, 0.0, 0.01, 0.02, 0.0, 0.0, 0.14, 0.02, 0.08, 0.0, 0.04, 0.07, 0.02, 0.04, 0.0, 0.0, 0.03, 0.1, 0.0], "other_optical_frequencies_cm-1": [], "highest_polar_longitudinal_frequency_cm-1": 743}, "structure": {"cell": {"a": 5.257, "b": 9.672, "c": 7.383, "beta": 91.17}, "sites": [["Ba", "2a", 0.0147, 0, 0.387], ["Ba", "2a", 0.4856, 0.3459, 0.1401], ["Al", "2a", 0.017, 0.6308, 0.0758], ["Al", "2a", 0.4745, 0.2356, 0.6311], ["F", "2a", 0.0128, 0.7593, 0.9019], ["F", "2a", 0.0475, 0.5141, 0.2585], ["F", "2a", 0.2, 0.2453, 0.7953], ["F", "2a", 0.2306, 0.5331, 0.9424], ["F", "2a", 0.2496, 0.0497, 0.0307], ["F", "2a", 0.2475, 0.252, 0.448], ["F", "2a", 0.2735, 0.7369, 0.5279], ["F", "2a", 0.2949, 0.7296, 0.1749], ["F", "2a", 0.4407, 0.0555, 0.6376], ["F", "2a", 0.4882, 0.4171, 0.6588]], "relaxed_in": "r²SCAN", "starting_structure": "a measured one from the Crystallography Open Database"}, "ground_state": {"method": "r²SCAN", "program": "dft", "energy_above_hull_meV_per_atom": 9, "magnetic_order": "none"}, "notes_on_the_results": {"notes": ["Of the 8.42 that the ions add to the mean permittivity, 1.17 comes from the vibration at 52 cm⁻¹ (kinetic energy 51% F and 44% Ba) and 0.89 from that at 87 cm⁻¹ (57% Ba and 41% F). The lowest vibration that adds 0.1 or more is at 42 cm⁻¹ (55% F and 41% Ba), and adds 0.12. The polar vibrations' mean frequency, weighted by what each adds and taken over inverse squares, is 83 cm⁻¹.", "The lowest optical vibration's kinetic energy is 55% F and 41% Ba, and the highest one's 62% Al and 38% F.", "The remaining notes are on the crystal's structure and ground state.", "The crystal lies 9 meV per atom above another structure of this formula, a measured one (COD 1000129) in space group P2_12_12_1."]}, "run_times": {"this_property": ["r²SCAN DFPT Γ-point phonons, permittivity and Born charges with their ground state (28 atoms, 24 k-points, further k-points of its own for the field's response): 80 s on 16 vCPUs (AMD EPYC)."]}}